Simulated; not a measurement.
{"material": "amorphous Si₇₇Al₁₅Na₈ oxide", "family": "silicate glasses and oxynitrides", "design": {"base": "Si", "second": "Al", "second_percent": 15, "third": "Na", "third_percent": 8, "fourth": null, "fourth_percent": 0, "nitrogen": 0}, "nominal_atomic_percent": {"Al": 5.35, "Na": 2.85, "O": 64.35, "Si": 27.45}, "method": "One cell of this glass, which learned potentials quenched from the melt and DFT then relaxed. One cell's values scatter about the glass's. Springs kept the hot anions from pairing. So fast a quench leaves more disorder than a real glass has, and the composition may really crystallise or unmix. VASP then calculated the cells in r²SCAN+rVV10 at one k-point, without spin. A cell counts as relaxed if no force is over 0.15 eV/Å. A learned potential proposes how the ions follow a strain or a field, and directions in which it slides are pinned. That can leave one cell's modulus a fifth too high. The moduli are Voigt's averages, an upper bound. Neighbours are counted within 1.32 times the cation's usual distance to its three nearest anions, and their means are over the cations. The mean bond length averages each kind of bond's median. The formation energy is from the elements' crystals and molecules, whose runs had their own cutoff and k-meshes, with no correction. The electrons' responses are plain r²SCAN's. The spectrum is of independent electrons on a finer mesh, with the empty bands raised by HSE06's shift. Tauc's line is fitted where α is 30,000 to 200,000 per cm, and no gap is given where it ends well below the cells' lowest transitions. The index is at 633 nm, from ε∞ in a finite field, with that spectrum's dispersion.", "check_against_measurements": {"summary": "Against measurements on dense films and bulk glasses of oxides and oxynitrides, this method's mean error, and its root-mean-square error in a change, were: density 1% low and 5% (45 cases); Young's modulus 18% low and 21% (29 cases); index 1% high and 3% (34 cases); dielectric constant κ 3% low and 37% (76 cases); Tauc gap 13% low and 23% (31 cases, and 1 with no value). Over amorphous materials of all sorts, they were 1% high and 2% for 50 bond lengths, and 1% high and 13% for 53 coordination numbers. No formation energy or thermal conductivity was compared.", "properties": {"density": {"bar": "met", "least_change_taken_as_resolved": "12%"}, "Young's modulus": {"bar": "missed, with an error in a change of 21% (23% among films), against a bar of 11% and 64% for predicting no change", "least_change_taken_as_resolved": "26%"}, "refractive index": {"bar": "missed, with an error in a change of 4.1% among films, against a bar of 3.5% and 19% for predicting no change", "least_change_taken_as_resolved": "7%"}, "dielectric constant κ": {"bar": "missed, with an error in a change of 37% (45% among films), against a bar of 15% and 90% for predicting no change", "least_change_taken_as_resolved": "45%"}, "Tauc gap": {"bar": "missed, with an error in a change of 23%, against a bar of 9% and 39% for predicting no change", "least_change_taken_as_resolved": "26%"}, "mean bond length": {"bar": "missed, with an error in a change of 2.7% among films, against a bar of 2% and 22% for predicting no change", "least_change_taken_as_resolved": "4%"}, "mean coordination number": {"bar": "missed, with an error in a change of 13% (15% among films), against a bar of 10% and 69% for predicting no change", "least_change_taken_as_resolved": "17%"}}}, "atoms_in_the_cell": {"Al": 5, "Na": 3, "O": 63, "Si": 27}, "density_g_per_cm3": 2.342, "youngs_modulus_gpa": 53.061, "mean_coordination": 4.229, "mean_bond_length_angstrom": 1.746, "formation_energy_ev_per_atom": -2.957, "static_dielectric_constant": 4.465, "refractive_index": 1.485, "tauc_gap_ev": 7.238, "bulk_modulus_gpa": 35.549, "shear_modulus_gpa": 21.203, "electronic_dielectric_constant": 2.181, "hse06_gap_between_levels_at_gamma_ev": 6.312, "failures": [], "structure_from_the_learned_potential": {"cubic_cell_side_angstrom": 11.198, "positions_angstrom": {"Al": [[5.015, 3.841, 2.18], [10.181, 5.289, 1.065], [11.157, 7.937, 10.738], [8.373, 8.038, 3.983], [5.73, 7.985, 3.861]], "Na": [[10.834, 5.722, 4.113], [3.178, 9.427, 1.051], [10.566, 3.318, 10.046]], "O": [[5.502, 2.178, 2.518], [2.633, 2.384, 10.17], [9.212, 2.084, 5.875], [4.811, 0.069, 8.851], [8.778, 6.498, 7.423], [6.738, 1.679, 8.08], [6.474, 3.863, 10.659], [8.991, 9.204, 2.925], [1.706, 0.379, 8.697], [0.652, 1.402, 2.169], [8.072, 4.227, 4.386], [8.723, 9.075, 6.759], [0.184, 1.328, 10.686], [5.604, 8.91, 9.706], [4.412, 7.205, 4.565], [8.466, 2.356, 9.991], [0.748, 3.868, 5.766], [7.122, 6.808, 3.554], [1.788, 7.049, 8.722], [4.32, 4.424, 9.47], [1.362, 3.685, 3.22], [10.639, 10.516, 1.221], [2.396, 0.511, 6.142], [6.517, 7.844, 7.272], [2.407, 2.8, 7.442], [9.498, 7.272, 5.024], [7.766, 7.497, 9.608], [3.972, 3.753, 0.798], [6.533, 5.46, 8.482], [7.848, 2.371, 1.247], [11.093, 7.657, 6.998], [1.721, 9.421, 7.294], [1.483, 8.027, 0.465], [6.368, 10.541, 6.855], [11.106, 0.156, 6.66], [6.584, 4.659, 2.15], [1.971, 0.027, 0.242], [6.923, 8.689, 0.703], [8.912, 4.634, 11.164], [5.685, 6.455, 10.755], [6.953, 8.869, 4.885], [7.798, 1.656, 3.768], [9.096, 0.653, 8.156], [7.188, 11.133, 9.933], [4.127, 4.907, 3.23], [2.094, 4.949, 10.539], [6.993, 11.163, 2.014], [0.067, 8.922, 9.322], [3.107, 2.883, 4.995], [0.735, 4.688, 8.354], [9.112, 5.646, 2.469], [5.298, 9.139, 2.622], [10.943, 2.482, 7.787], [0.364, 8.546, 2.741], [5.124, 10.581, 0.341], [9.89, 8.112, 0.693], [10.914, 3.647, 1.153], [4.697, 1.507, 6.582], [0.369, 6.055, 1.903], [2.277, 5.588, 4.787], [11.049, 6.189, 10.344], [2.669, 7.172, 2.669], [10.168, 2.876, 3.597]], "Si": [[6.513, 7.852, 10.572], [8.79, 2.736, 4.419], [1.407, 11.0, 7.208], [3.279, 3.837, 10.598], [7.891, 1.16, 9.099], [5.669, 10.501, 9.998], [1.974, 3.997, 4.656], [1.235, 7.38, 1.938], [9.56, 7.65, 6.579], [3.176, 1.924, 6.288], [6.142, 9.915, 1.494], [7.105, 9.148, 6.506], [0.936, 3.484, 7.326], [10.231, 9.091, 1.928], [0.473, 0.47, 0.882], [7.695, 5.256, 3.101], [3.421, 6.218, 3.778], [5.753, 5.056, 9.861], [0.146, 2.914, 2.484], [1.736, 1.058, 10.138], [7.392, 6.79, 8.186], [10.045, 1.33, 7.043], [0.892, 8.285, 8.107], [7.923, 3.387, 11.183], [6.965, 1.567, 2.37], [5.631, 0.639, 7.54], [1.172, 5.748, 9.504]]}}, "structure_relaxed_by_dft": {"cubic_cell_side_angstrom": 11.178, "positions_angstrom": {"Al": [[4.987, 3.837, 2.188], [10.156, 5.295, 1.044], [11.122, 7.932, 10.697], [8.354, 8.016, 3.963], [5.713, 7.967, 3.877]], "Na": [[10.794, 5.653, 4.091], [3.162, 9.436, 1.133], [10.523, 3.338, 9.994]], "O": [[5.472, 2.177, 2.53], [2.646, 2.368, 10.144], [9.212, 2.082, 5.871], [4.801, 0.066, 8.841], [8.796, 6.478, 7.411], [6.738, 1.682, 8.091], [6.454, 3.816, 10.633], [8.95, 9.199, 2.912], [1.716, 0.373, 8.663], [0.649, 1.411, 2.151], [8.06, 4.229, 4.39], [8.741, 9.057, 6.742], [0.181, 1.348, 10.639], [5.601, 8.875, 9.691], [4.389, 7.2, 4.586], [8.473, 2.326, 10.003], [0.741, 3.851, 5.752], [7.095, 6.792, 3.554], [1.792, 7.026, 8.712], [4.308, 4.424, 9.448], [1.353, 3.691, 3.21], [10.57, 10.541, 1.205], [2.399, 0.523, 6.114], [6.534, 7.828, 7.267], [2.415, 2.805, 7.433], [9.484, 7.246, 4.993], [7.777, 7.479, 9.604], [3.963, 3.745, 0.801], [6.551, 5.435, 8.473], [7.832, 2.369, 1.271], [11.109, 7.626, 6.948], [1.757, 9.39, 7.268], [1.467, 8.024, 0.447], [6.379, 10.528, 6.852], [11.093, 0.131, 6.634], [6.558, 4.641, 2.157], [1.951, 0.016, 0.231], [6.915, 8.668, 0.716], [8.879, 4.63, 11.143], [5.7, 6.419, 10.752], [6.95, 8.847, 4.88], [7.773, 1.652, 3.784], [9.089, 0.627, 8.147], [7.18, 11.089, 9.927], [4.097, 4.92, 3.22], [2.075, 4.921, 10.528], [6.974, 11.146, 2.017], [0.052, 8.893, 9.267], [3.114, 2.898, 4.982], [0.717, 4.677, 8.34], [9.082, 5.645, 2.45], [5.285, 9.117, 2.634], [10.938, 2.454, 7.783], [0.351, 8.577, 2.713], [5.103, 10.547, 0.35], [9.858, 8.124, 0.672], [10.897, 3.658, 1.132], [4.703, 1.512, 6.573], [0.35, 6.067, 1.904], [2.244, 5.598, 4.779], [11.017, 6.172, 10.336], [2.65, 7.192, 2.67], [10.136, 2.882, 3.574]], "Si": [[6.515, 7.824, 10.564], [8.773, 2.734, 4.426], [1.419, 10.967, 7.175], [3.275, 3.825, 10.577], [7.893, 1.137, 9.1], [5.656, 10.467, 9.986], [1.97, 4.0, 4.644], [1.216, 7.393, 1.93], [9.569, 7.627, 6.549], [3.184, 1.932, 6.274], [6.13, 9.893, 1.503], [7.117, 9.137, 6.498], [0.934, 3.472, 7.315], [10.186, 9.109, 1.906], [0.455, 0.486, 0.858], [7.672, 5.247, 3.1], [3.395, 6.232, 3.78], [5.754, 5.03, 9.842], [0.141, 2.921, 2.467], [1.736, 1.051, 10.103], [7.408, 6.769, 8.177], [10.037, 1.305, 7.033], [0.912, 8.259, 8.071], [7.906, 3.367, 11.173], [6.939, 1.566, 2.386], [5.634, 0.644, 7.539], [1.166, 5.731, 9.493]]}}, "run_times": ["melt and quench on the learned potential PET-MAD-S 1.6 (with VASP's single points, to correct its pressure), 6 runs (98 to 99 atoms): 2,858 to 3,470 s each on 4 vCPUs (Intel Xeon).", "r²SCAN+rVV10 relaxation in VASP, 6 runs (98 to 99 atoms): 628 to 3,158 s each on 16 vCPUs (AMD EPYC).", "r²SCAN response to a field in VASP, 4 runs (98 to 99 atoms): 751 to 1,991 s each on 16 vCPUs (AMD EPYC, Intel Xeon).", "r²SCAN response to a field in VASP (again, by damped steps, as the Born charges had missed their sum rule), 3 runs (98 to 99 atoms): 2,230 to 2,301 s each on 16 vCPUs (AMD EPYC).", "r²SCAN+rVV10 force constants in VASP, 4 runs (98 to 99 atoms): 852 to 1,800 s each on 16 vCPUs (AMD EPYC, Intel Xeon).", "r²SCAN+rVV10 elastic constants in VASP, 6 runs (98 to 99 atoms): 1,684 to 2,516 s each on 16 vCPUs (AMD EPYC, Intel Xeon).", "HSE06 levels in VASP, 4 runs (98 to 99 atoms): 118 to 185 s each on 16 vCPUs (AMD EPYC).", "r²SCAN optical spectrum in VASP, 4 runs (98 to 99 atoms): 801 to 1,360 s each on 16 vCPUs (AMD EPYC, Intel Xeon)."]}